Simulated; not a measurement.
{"formula": "SrMg2Ga2N4", "space_group": "Cm", "property": "effective masses", "method": {"name": "r²SCAN without spin–orbit coupling or phonons, as the bare bands' conductivity masses, averaged over each edge's carriers at 300 K", "program": "The DFT code and BoltzTraP2 26.3.1", "known_error": "In our tests against HSE06 with spin–orbit coupling, r²SCAN's mean masses were 8% off for the electrons of 12 semiconductors and 13% off for the holes of nine, which were mostly too light."}, "notes": ["A carrier's mass is the harmonic mean over directions.", "The distance to the next band is the least at one k-point, among the states within 0.1 eV of the edge.", "The remaining notes are on the crystal's structure and ground state.", "The gap in r²SCAN is typically 20 to 30% too narrow, by our tests."], "values": {"electron_mass_mₑ": 0.23, "electron_masses_by_direction_mₑ": {"along b": 0.22, "at 10° from a": 0.23, "at 10° from the normal to the ab plane": 0.25}, "electron_density_of_states_mass_mₑ": 0.23, "effective_density_of_conduction_states_at_300_K_per_cm3": 2.7e+18, "conduction_bottom_at": "Γ", "distance_to_the_next_conduction_band_eV": 1.82, "hole_mass_mₑ": 2.4, "hole_masses_by_direction_mₑ": {"along b": 2.0, "at 3° from the normal to the bc plane": 2.0, "at 3° from c": 3.6}, "hole_density_of_states_mass_mₑ": 4.0, "effective_density_of_valence_states_at_300_K_per_cm3": 2e+20, "valence_top_at": "Γ", "distance_to_the_next_valence_band_eV": 0.01}, "structure": {"cell": {"a": 11.745, "b": 3.339, "c": 8.31, "beta": 134.86}, "sites": [["Sr", "2a", 0, 0, 0], ["Mg", "2a", 0.1823, 0, 0.5488], ["Mg", "2a", 0.6424, 0, 0.8178], ["Ga", "2a", 0.3727, 0, 0.1779], ["Ga", "2a", 0.8181, 0, 0.4563], ["N", "2a", 0.2605, 0, 0.8577], ["N", "2a", 0.4048, 0, 0.6373], ["N", "2a", 0.5976, 0, 0.3474], ["N", "2a", 0.785, 0, 0.1925]], "relaxed_in": "r²SCAN", "starting_structure": "a calculated one from the Materials Project"}, "ground_state": {"method": "r²SCAN", "program": "dft", "energy_above_hull_meV_per_atom": 0, "magnetic_order": "none"}, "run_times": {"this_property": ["r²SCAN single point with band energies, 2 runs (9 atoms, 81 k-points): 4 s (bands at 1 k-point) and 16 s (bands at 148 k-points) on 4 vCPUs (AMD EPYC).", "r²SCAN single point with band energies, 4 runs (9 atoms, 81 k-points): from 7 s (bands at 263 k-points) to 10 s (bands at 320 k-points) on 16 vCPUs (AMD EPYC), summing to 35 s.", "BoltzTraP2, band interpolation and Boltzmann transport (9 atoms, 6 bands, 670 irreducible k-points): 9 s on 4 vCPUs (AMD EPYC).", "Together these used 11 vCPU-minutes."]}}